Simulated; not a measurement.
{"formula": "MgPt2Ag", "space_group": "I4/mmm", "property": "Bader charges", "method": {"name": "r²SCAN, with Bader's analysis of the density", "program": "our DFT code", "known_error": "In our tests on over 100 crystals, our DFT code's and VASP's mean charges of an element differed by 0.01 e in the median, and by about 0.3 e at most, in perchlorates, where our DFT code's match a calculation with all the electrons."}, "notes": ["A Bader charge is not an oxidation state: in a salt it's usually smaller, and in an alloy it also counts how the atoms share the space.", "Our own script averages the atoms' charges, and gives any maximum of the density on a bond between two like atoms of a non-metal or metalloid to those atoms.", "Electrons between the atoms, as in an electride, count as an atom's unless the density has a maximum there.", "The values leave out spin–orbit coupling."], "structure": {"cell": {"a": 4.012, "c": 7.88}, "sites": [["Mg", "2a", 0, 0, 0], ["Pt", "4d", 0, 0.5, 0.25], ["Ag", "2b", 0, 0, 0.5]], "relaxed_in": "r²SCAN", "starting_structure": "a calculated one from the Alexandria database"}, "values": {"mean_charges_e": {"Mg": 1.64, "Pt": -0.81, "Ag": -0.02}, "mean_basin_volumes_Å3": {"Mg": 5.3, "Pt": 21.0, "Ag": 16.2}}, "ground_state": {"method": "r²SCAN", "program": "our DFT code", "energy_above_hull_meV_per_atom": 74, "magnetic_order": "none"}, "run_times": {"this_property": ["Our DFT code, r²SCAN single point with Bader charges (4 atoms, 3,456 k-points): 25 s on 4 vCPUs (Intel Xeon)."]}}